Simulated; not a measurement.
{"formula": "InCr(BO3)2", "space_group": "R-3", "property": "magnetic ground state among collinear orders", "method": {"name": "r²SCAN+U (U = 1 eV on Cr)", "program": "dft", "known_error": "On oxides and halides with a U in our tests, it told rightly whether a magnet has a net moment or is an antiferromagnet in 158 of 184, missed measured ordered moments by 0.3 μB on average, and gave an order to 10 of 11 that really have none. Its competing phases and elements may have used one too. Put on one zero, their energies agreed within 0.13 meV per atom in nine of ten, but about one magnetic run in fifty ended in another state."}, "notes": ["The moments are spins alone, and a site's is that within a sphere whose radius is about 0.4 of its atom's shortest bond.", "In our tests on oxides, the gap in r²SCAN with a U missed measured ones by 0.5 eV on average, and was about as often too wide as too narrow."], "caution": "Some of these results are doubtful; see the notes after them.", "values": {"magnetic_order": "ferromagnetic", "kind_of_order_is_decided_in_this_method": false, "net_moment_μB_per_formula_unit": 3.0, "magnetisation_T": 0.37, "site_moments_μB": {"Cr": 2.47}, "list_of_orders": [{"order": "parallel spins", "energy_meV_per_magnetic_atom": 0}, {"order": "spins opposed in none of the Cr–Cr pairs at 4.71 Å and all at 5.67 Å", "energy_meV_per_magnetic_atom": 0.2}, {"order": "spins opposed in 1/3 of the Cr–Cr pairs at 4.71 Å and 1/6 at 5.67 Å", "energy_meV_per_magnetic_atom": 1.7}, {"order": "spins opposed in 2/3 of the Cr–Cr pairs at 4.71 Å and 1/3 at 5.67 Å", "energy_meV_per_magnetic_atom": 3.5}]}, "structure": {"cell": {"a": 4.711, "c": 14.91}, "sites": [["In", "3a", 0, 0, 0], ["Cr", "3b", 0, 0, 0.5], ["B", "6c", 0, 0, 0.2443], ["O", "18f", 0.0196, 0.3012, 0.2458]], "relaxed_in": "r²SCAN+U (U = 1 eV on Cr)", "starting_structure": "a calculated one, made by putting other elements into a structure from the Materials Project or the Crystallography Open Database and relaxing it with the learned potential PET-OMat"}, "ground_state": {"method": "r²SCAN+U", "program": "dft", "energy_above_hull_meV_per_atom": 0}, "notes_on_the_results": {"notes": ["By their coarse meshes of k-points, the list's energies can be several meV off.", "The magnetic order is undecided, since the lowest states are too close to rank with confidence. One of them has opposed spins and no net moment, and the values are for another.", "This is the lowest state found from six collinear starts. The list's distances and energies, per Cr, are from rougher runs with fewer k-points, on the structure relaxed from parallel spins. With the full k-points, and relaxed only where that promised a gain, the best other state lies 0.2 meV per Cr higher. The gap depends on the order: in r²SCAN+U and on the same k-points, another state, with opposed spins and no net moment, has a gap that is 0.18 eV wider. The list leaves out further states, from +3.5 up."]}}